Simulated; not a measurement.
{"formula": "Ru2Ge3", "space_group": "P-4c2", "property": "the band gap in LAK, TASK, mTASK or HLE17, semilocal stand-ins for a hybrid", "method": {"name": "a meta-GGA made for gaps, starting from the crystal as relaxed in r²SCAN", "program": "VASP 6.6.1", "settings": {"functional": "LAK"}, "run_in": "LAK", "in_general": "Each meta-GGA is self-consistent on the ground state's structure and magnetic order, without spin–orbit coupling. Against measured gaps, our mean signed errors for s–p semiconductors and for insulators over 4.5 eV were: TASK +0.1 and −0.5 eV, mTASK +0.4 and +0.5, LAK −0.2 and −2.4, HLE17 −0.3 and −1.7, and r²SCAN −0.6 and −2.5. All were low for oxides with empty d shells, and TASK averaged −0.7 in oxides and fluorides. VASP gives the levels, and our own scripts find the band edges. Any check in GPAW calls Libxc through a wrapper of our own for LAK and HLE17, and makes some of its PAW files afresh."}, "structure": {"cell": {"a": 5.736, "c": 9.278}, "sites": [["Ru", "2a", 0, 0, 0.25], ["Ru", "2d", 0.5, 0.5, 0], ["Ru", "4i", 0, 0.5, 0.1233], ["Ge", "4e", 0.3265, 0.3265, 0.25], ["Ge", "8j", 0.1517, 0.2823, 0.9143]], "relaxed_in": "r²SCAN", "starting_structure": "a calculated one from the Materials Project"}, "values": {"band_gap_in_LAK_in_eV": 0.48, "excess_of_the_least_direct_gap_over_the_band_gap_in_LAK_in_eV": 0}, "notes_on_the_results": {"notes": ["Band gap in LAK, by VASP, on the structure that r²SCAN gave: 0.48 eV, direct, at Γ.", "Band gap in r²SCAN itself, by our DFT code in the ground state: 0.46 eV, direct, at Γ."]}, "run_times": {"this_calculation": ["VASP, LAK ground state and band-edge search (20 atoms, 64 k-points): 18 min on 16 vCPUs (AMD EPYC)."]}}